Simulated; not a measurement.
{"property": "migration barrier, by several methods", "host": "ZnS", "host_structure": "zinc-blende", "defect": "interstitial Al", "charge": 3, "unpaired_electrons": 0, "definition": "The highest point of the lowest path that was found on which the guest can travel without end in at least one direction, counted from the defect's lowest form (a form is a relaxed local minimum), at a fixed charge and spin. As for diffusion in equilibrium, the path needn't pass through that form, though a guest that starts there has to get out of it first. The guest may take a host atom's site while that atom stays beside it (within 3.3 Å for the lowest form, unless the path has a lower one, and about 4.7 Å on the way, or 0.3 Å more in the larger cell). It leaves out the energy to form the defect, and any trapping at others. That path is r²SCAN's, for travel in all three dimensions. A rough first look in r²SCAN tried the charges +3 and +1. This one was taken as the lowest of those over part of the gap. It needn't be the stable one at a given Fermi level.", "in_every_method": "The structures are r²SCAN's, in fixed supercells on the host's r²SCAN lattice, and the other methods' values are at those. A method shares the doubts of those that it builds on. There is no zero-point, thermal or spin–orbit term, and the two functionals have no added dispersion term. The values are for supercells with no spin polarisation, and a state with opposite moments on two parts of the defect can be lower. A charged cell has a uniform background, and no correction, which would nearly cancel in a barrier.", "check_against_measurements": "Only the two functionals were set against measurements of anything like this defect. The search can miss a lower form or path, which no later method would mend, and a measured barrier can include trapping or be along a harder direction.", "methods": [{"method": "r²SCAN", "program": "dft", "how": "Plane-wave PAW DFT, on the host's r²SCAN lattice, with the supercell fixed and all atoms free. Forms were relaxed from many starts and joined by climbing-image elastic bands, in r²SCAN at 420 eV, in 64 sites with 2×2×2 k-points. The search then went on from its low forms and hops in 216 sites with one mean-value k-point. In all it took 64 relaxations and 39 bands in r²SCAN. r²SCAN's barrier is from single points on the deciding structures, at 520 eV with 2×2×2 k-points. Those runs were made earlier, and aren't among the times below.", "known_error": "It missed 10 loosely measured barriers of interstitials, most in nitrides, by 0.43 eV on average (at worst 1.15 too low).", "doubts": ["Some of these results are doubtful; see the notes after them."], "barrier_eV": 1.69, "notes_on_the_results": {"doubts": ["In r²SCAN a form with the displaced host atom further from the guest, or the host further rearranged, lies up to 0.3 eV below the lowest compact form. It isn't the zero here, so the barrier may be too low by that much, or the defect may break up before it travels."]}}, {"method": "HSE06", "program": "dft", "how": "r²SCAN's value, plus the change from r²SCAN to HSE06 in self-consistent single points, in 64 sites at 520 eV with 2×2×2 k-points.", "known_error": "With its own structures it did about as well as r²SCAN on those.", "barrier_eV": 1.72}, {"method": "RPA+ on r²SCAN's orbitals", "program": "dft", "how": "r²SCAN's value, plus the change from r²SCAN to exact exchange with random-phase correlation and a local short-range correction, evaluated once on r²SCAN's orbitals. That is for the whole cell of 64 sites at 500 eV, without the cores' correlation, at the one k-point (½, ½, 0).", "known_error": "It wasn't checked on this sort of defect, and was no nearer than r²SCAN to other guests' measured barriers. Another k-point moved its change by up to 0.24 eV in a test with a small gap, and by 0.03 or less in four others.", "barrier_eV": 1.82, "each_run_with_its_scf": ["15.9 minutes on 32 vCPUs, with 18 GiB", "17.2 minutes on 32 vCPUs, with 18 GiB"]}, {"method": "RPA+ on HSE06's orbitals", "program": "dft", "how": "HSE06's value, plus the change from HSE06 to exact exchange with random-phase correlation and a local short-range correction, evaluated once on HSE06's orbitals. That is for the whole cell of 64 sites at 500 eV, without the cores' correlation, at the one k-point (½, ½, 0).", "known_error": "It wasn't checked on this sort of defect, and was no nearer than r²SCAN to other guests' measured barriers. Other k-points moved its change by up to 0.05 eV in five hops in Si and Ge.", "barrier_eV": 1.81, "each_run_with_its_scf": ["19.1 minutes on 32 vCPUs, with 23 GiB", "19.4 minutes on 32 vCPUs, with 23 GiB"]}, {"method": "CCSD(T) embedded in RPA+", "program": "dft", "how": "The value in RPA+ on HSE06's orbitals, plus the change when coupled cluster with singles, doubles and perturbative triples replaces it for 66 electrons on and around 1 Al, 1 Zn and 7 S, in the same cell and at the same k-point. It keeps about 8 to 11 virtual natural orbitals for each occupied one, with an MP2 correction for more. The rest of the crystal stays in RPA+.", "known_error": "It wasn't checked on this sort of defect, and was no nearer than r²SCAN to other guests' measured barriers. A larger region or more virtual orbitals moved it by up to 0.03 eV in five simple closed-shell hops.", "barrier_eV": 1.8, "each_run_with_its_scf_and_rpa": ["61.4 minutes on 32 vCPUs, with 39 GiB", "61.2 minutes on 32 vCPUs, with 39 GiB"]}], "warnings_in_those_runs": {"correlation_precision": "With these settings, the correlated method runs partly below double precision."}, "structures": {"about": "r²SCAN's places in the smaller cell, in Å, of the atoms near the change, at the minimum and then at the saddle, where like atoms are paired by nearness. The saddle needn't lie beside the minimum, so the arrows needn't show a single hop, and an atom's periodic image may be nearer to the guest than the place that is shown. A star marks CCSD(T)'s region.", "unit_cell_ang": [[5.389, 0.0, 0.0], [0.0, 5.389, 0.0], [0.0, 0.0, 5.389]], "supercell_ang": [[0.0, -10.778, 0.0], [-10.778, 0.0, 0.0], [0.0, 0.0, -10.778]], "atoms": ["Al* 0.00 0.00 0.00 → 0.92 1.64 -0.92", "Zn* 0.00 -2.93 0.00 → -0.12 -0.54 0.12", "S* -1.29 -1.44 1.29 → -1.47 -1.60 1.47", "S* -1.33 1.22 -1.34 → -1.25 1.21 -1.35", "S* 1.34 1.22 1.33 → 1.35 1.21 1.25", "S* 1.38 3.89 -1.38 → 1.35 3.81 -1.35", "S* 1.29 -1.44 -1.29 → 1.35 -1.47 -1.35", "S* 1.36 -4.20 1.36 → 1.35 -4.19 1.33", "S* -1.36 -4.20 -1.36 → -1.33 -4.19 -1.35", "Zn 0.03 2.58 -2.73 → -0.12 2.68 -3.10", "Zn 2.73 2.58 -0.03 → 3.10 2.68 0.12", "Zn 0.00 -5.73 0.00 → -0.05 -5.50 0.05", "Zn 0.06 -2.86 2.89 → 0.02 -2.89 2.73", "Zn -2.89 -2.86 -0.06 → -2.73 -2.89 -0.02", "Zn -0.06 -2.86 -2.89 → -0.01 -2.86 -2.72", "Zn 2.89 -2.86 0.06 → 2.72 -2.86 0.01", "Zn 2.81 -0.03 -2.81 → 2.73 -0.17 -2.73", "S 4.05 1.21 -1.34 → 4.03 1.21 -1.35", "S 1.34 1.21 -4.05 → 1.35 1.21 -4.03"]}, "run_times": ["r²SCAN single point, in the DFT code, 2 runs (65 atoms): 19 to 20 s each on 16 vCPUs (AMD EPYC).", "HSE06 single point, in the DFT code, 2 runs (65 atoms): 129 to 132 s each on 16 vCPUs (AMD EPYC).", "RPA+ single point on r²SCAN's orbitals, in the DFT code, 2 runs (65 atoms): 959 to 1,034 s each on 32 vCPUs (AMD EPYC).", "RPA+ single point on HSE06's orbitals, in the DFT code, 2 runs (65 atoms): 1,150 to 1,163 s each on 32 vCPUs (AMD EPYC).", "CCSD(T) within RPA+ single point on HSE06's orbitals, in the DFT code, 2 runs (65 atoms): 3,673 to 3,685 s each on 32 vCPUs (AMD EPYC)."]}